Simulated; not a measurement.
{"formula": "CsK2SbS4", "space_group": "I-42m", "property": "effective masses", "method": {"name": "r²SCAN+rVV10 without spin–orbit coupling or phonons, as the bare bands' conductivity masses, averaged over each edge's carriers at 300 K", "program": "The DFT code and BoltzTraP2 26.3.1", "known_error": "We have no test on bands as narrow as its holes', whose masses depend strongly on the functional, and whose real carriers often hop as small polarons, while in our tests the electrons' masses of 12 semiconductors were 8% off HSE06's."}, "notes": ["A carrier's mass is the harmonic mean over directions.", "The distance to the next band is the least at one k-point, among the states within 0.1 eV of the edge.", "Spin–orbit coupling splits a degenerate valence top, and can make the holes' density-of-states mass lighter.", "Coordinates of k are in the reciprocal axes of the conventional cell.", "The remaining notes are on the crystal's structure and ground state.", "The gap in r²SCAN+rVV10 is typically 20 to 30% too narrow, by our tests."], "structure": {"cell": {"a": 7.937, "c": 8.725}, "sites": [["Cs", "2a", 0, 0, 0], ["K", "4d", 0, 0.5, 0.25], ["Sb", "2b", 0, 0, 0.5], ["S", "8i", 0.1747, 0.1747, 0.3534]], "relaxed_in": "r²SCAN+rVV10", "starting_structure": "a calculated one from the Alexandria database"}, "values": {"electron_mass_mₑ": 1.3, "electron_masses_by_direction_mₑ": {"in the ab plane": 1.4, "along c": 1.1}, "electron_density_of_states_mass_mₑ": 1.3, "effective_density_of_conduction_states_at_300_K_per_cm3": 3.6e+19, "conduction_bottom_at": "zone-boundary point k = (0, 0, 1)", "distance_to_the_next_conduction_band_eV": 1.73, "hole_mass_mₑ": 4.5, "hole_masses_by_direction_mₑ": {"in the ab plane": 5.2, "along c": 3.7}, "hole_density_of_states_mass_mₑ": 5.9, "effective_density_of_valence_states_at_300_K_per_cm3": 3.6e+20, "valence_top_at": "zone-boundary point k = (0, 0, 1)", "distance_to_the_next_valence_band_eV": 0.0}, "ground_state": {"method": "r²SCAN+rVV10", "program": "dft", "energy_above_hull_meV_per_atom": 55, "magnetic_order": "none"}, "notes_on_the_results": {"notes": ["Two bands meet at the valence top, to within 5 meV."]}, "run_times": {"this_property": ["r²SCAN+rVV10 single point with band energies (8 atoms, 32 k-points, bands at 27 k-points): 15 s on 4 vCPUs (Intel Xeon).", "r²SCAN+rVV10 single point with band energies, 4 runs (8 atoms, 32 k-points): from 12 s (bands at 76 k-points) to 21 s (bands at 320 k-points) on 16 vCPUs (Intel Xeon), summing to 68 s.", "BoltzTraP2, band interpolation and Boltzmann transport (8 atoms, 6 bands, 220 irreducible k-points): 4 s on 4 vCPUs (AMD EPYC).", "Together these used 19 vCPU-minutes."]}}